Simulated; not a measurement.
{"formula": "Li4Ba3Sn8", "space_group": "C2/m", "property": "Seebeck coefficient against doping and temperature", "of": {"carriers": "electrons"}, "method": {"name": "Boltzmann equation at a constant relaxation time, on HSE06's bands with spin–orbit coupling, as our own script fitted them to its levels and r²SCAN's", "program": "The DFT code and BoltzTraP2 26.3.1", "known_error": "In our tests on five undoped semimetals at 300 K, it had the wrong sign in two, and missed the measured coefficients by 8 to 79 μV/K, while it gave another, Fe₂VAl, a false gap of about 1 eV. In later tests with the DFT code on ScAs and WSi₂, whose bands overlap by over 1 eV, it had the right signs, and missed their small coefficients by up to 7 μV/K. Our only test on a doped crystal whose bands overlap by over 0.1 eV in r²SCAN was Cu₃SbSe₄, which is really a semiconductor, and there it missed measured coefficients by up to 370 μV/K. Our checks add no k-points between the lines that a note describes, so a value can occasionally be off by several times what they show, above all where many bands cross near an edge, as in a supercell."}, "notes": ["Each mass is that of one parabolic band with as many electrons and the same conductivity or Seebeck coefficient. Those are of the electrons alone, and count the undoped crystal's own among them.", "The values without an axis are for grains of all orientations side by side. In so low a symmetry the axes are the conductivity's principal ones, which are found anew at each doping and temperature.", "While one sign of carrier conducts, the coefficient depends on how the relaxation time changes with energy, and not on its length. The second set of values has scattering in proportion to the density of states, which in doped crystals missed measurements by more, nearly always falling short, and sometimes had the wrong sign. Among undoped semimetals it had the measured sign in CoSi, NbP, NbAs, TaAs and ScAs, but on r²SCAN's bands not in Fe₂VAl.", "Doping only moves the Fermi level in the static crystal's bands, which is crude at 10²¹ per cm³. Phonon drag and polarons are left out, and whether the crystal can be so doped or so heated isn't calculated."], "caution": "Some of these results are doubtful; see the notes after them.", "structure": {"cell": {"a": 18.7, "b": 6.743, "c": 6.863, "beta": 98.29}, "sites": [["Li", "4g", 0, 0.2178, 0], ["Li", "4i", 0.2123, 0, 0.6266], ["Ba", "2c", 0, 0, 0.5], ["Ba", "4i", 0.3227, 0, 0.1906], ["Sn", "4i", 0.1288, 0, 0.9561], ["Sn", "4i", 0.4842, 0, 0.701], ["Sn", "8j", 0.1495, 0.2687, 0.3017]], "relaxed_in": "r²SCAN", "starting_structure": "a calculated one from the Materials Project"}, "values": {"net_doping_per_cm3": [1e+18, 1e+19, 1e+20, 1e+21], "seebeck_coefficient_microvolt_per_K": {"300 K": [-37, -37, -37, -8], "600 K": [-50, -50, -50, -24], "900 K": [-46, -46, -49, -39]}, "seebeck_coefficient_with_scattering_by_density_of_states_microvolt_per_K": {"300 K": [-3, -3, -7, 0], "600 K": [-7, -7, -9, -6], "900 K": [-12, -12, -12, -10]}, "seebeck_coefficient_by_axis_microvolt_per_K": {"best conducting": {"300 K": [-55, -55, -53, -10], "600 K": [-75, -75, -73, -29], "900 K": [-75, -76, -76, -47]}, "second": {"300 K": [-15, -15, -13, -9], "600 K": [-20, -20, -20, -22], "900 K": [-12, -12, -16, -31]}, "third": {"300 K": [-9, -9, -11, 12], "600 K": [-2, -3, -6, 7], "900 K": [13, 13, 9, -3]}}, "conductivity_over_relaxation_time_1e18_per_ohm_m_s": {"300 K": [48, 49, 54, 89], "600 K": [50, 50, 54, 86], "900 K": [53, 53, 56, 83]}, "conductivity_over_relaxation_time_by_axis_1e18_per_ohm_m_s": {"best conducting": {"300 K": [84, 85, 100, 200], "600 K": [88, 89, 100, 180], "900 K": [94, 95, 100, 180]}, "second": {"300 K": [37, 37, 39, 47], "600 K": [36, 36, 38, 47], "900 K": [37, 38, 38, 47]}, "third": {"300 K": [24, 24, 24, 25], "600 K": [24, 24, 25, 25], "900 K": [26, 26, 26, 26]}}, "undoped_seebeck_coefficient_microvolt_per_K": {"300 K": -37, "600 K": -50, "900 K": -46}, "undoped_seebeck_coefficient_with_scattering_by_density_of_states_microvolt_per_K": {"300 K": -2, "600 K": -7, "900 K": -12}, "undoped_seebeck_coefficient_by_axis_microvolt_per_K": {"best conducting": {"300 K": -55, "600 K": -75, "900 K": -75}, "second": {"300 K": -15, "600 K": -20, "900 K": -12}, "third": {"300 K": -9, "600 K": -2, "900 K": 13}}, "undoped_conductivity_over_relaxation_time_1e18_per_ohm_m_s": {"300 K": 48, "600 K": 49, "900 K": 53}, "undoped_conductivity_over_relaxation_time_by_axis_1e18_per_ohm_m_s": {"best conducting": {"300 K": 84, "600 K": 88, "900 K": 94}, "second": {"300 K": 37, "600 K": 36, "900 K": 37}, "third": {"300 K": 24, "600 K": 24, "900 K": 26}}, "undoped_carriers_of_each_sign_per_cm3": {"300 K": 2.4e+20, "600 K": 2.7e+20, "900 K": 3.3e+20}, "fermi_level_above_the_conduction_band_bottom_eV": {"300 K": [0.2, 0.2, 0.22, 0.38], "600 K": [0.19, 0.19, 0.21, 0.38], "900 K": [0.18, 0.18, 0.2, 0.37]}, "conductivity_mass_in_electron_masses": {"300 K": [0.21, 0.21, 0.22, 0.36], "600 K": [0.24, 0.24, 0.25, 0.39], "900 K": [0.28, 0.28, 0.29, 0.41]}, "seebeck_mass_in_electron_masses": {"300 K": [0.93, 0.93, 0.97, 0.41], "600 K": [0.85, 0.85, 0.85, 0.59], "900 K": [0.81, 0.81, 0.8, 0.68]}, "highest_power_factor_over_relaxation_time_1e10_W_per_m_K2_s": {"300 K": 7.6, "600 K": 14, "900 K": 17}, "doping_at_that_power_factor_per_cm3": {"300 K": 1e+20, "600 K": 2e+20, "900 K": 4e+20}, "seebeck_coefficient_at_that_power_factor_microvolt_per_K": {"300 K": -37, "600 K": -49, "900 K": -50}, "overlap_of_these_bands_eV": 0.54}, "ground_state": {"method": "r²SCAN", "program": "dft", "energy_above_hull_meV_per_atom": 0, "magnetic_order": "none"}, "notes_on_the_results": {"notes": ["The bands are r²SCAN's, corrected by a fit to HSE06's own levels at 48 k-points. Near the edges the fit misses a point that is left out of it by about 8 meV, on average.", "The bands have an overlap of 0.54 eV. A narrow gap or an overlap can change much with the method, and these results with it.", "Within 0.3 eV of their bottom, the conduction bands have minima at Γ (one valley), at a point near k = (0.45, 0.42, 0.02) (4 valleys, 0.06 eV higher) and at the zone-boundary point k = (0.5, 0.5, −0.5) (2 valleys, 0.18 eV higher). Here k is in the reciprocal axes of the conventional cell. Valleys with a barrier of under 15 meV between them count as one. Where two bands cross, the interpolation can make the crossing look like a valley.", "The sums count the calculated bands' states within 1.2 eV of the band edges, with BoltzTraP2's limit on the Fermi function's argument (fd._FD_XMAX) set to 60. For the second set, our script finds the mean squared velocity at each energy in bins of 0.005 meV, on up to eight randomly shifted k-meshes.", "BoltzTraP2 interpolated the bands from 2,581 k-points that symmetry leaves distinct, and misses further points near the edges by about 3 meV. The crystal's lattice planes lie up to 9.3 Å apart, so each k-point near a band edge was put on a line of 16 across the zone, at right angles to those planes. As a check, the sums were repeated with lines of half as many, and with a Fourier series that is smoother from one line to the next, and on a coarser mesh of the interpolated bands, each time with other random shifts. That changes the given tables of Seebeck coefficients and conductivities by 2% or less, with a coefficient's size taken as at least 86 μV/K and at most 500.", "If the real crystal has a gap, even HSE06 may leave it too narrow or closed, since the structure was relaxed without one, which can move the bonds that set it.", "The undoped crystal's own electrons and holes change the coefficient by 10 μV/K or more up to 10²⁰ per cm³ at 300 K, up to 10²¹ at 600 K and up to 10²¹ at 900 K, and the second set's often at heavier doping and lower temperature too. Those values hang on the overlap, and on giving electrons and holes the same relaxation time.", "The undoped values hang on the overlap, and the coefficient above all on the assumption that electrons and holes have the same relaxation time.", "The highest power factor is sought among the dopings of 10¹⁷ to 10²¹ per cm³ that give the coefficient the carriers' own sign, and leave the Fermi level within 0.5 eV of the overlap. At 300, 600 and 900 K its coefficient is under 100 μV/K in size, so the carriers' own conduction of heat would leave a poor thermoelectric."]}, "run_times": {"this_property": ["r²SCAN+SOC single point with band energies, 14 runs (15 atoms, 120 k-points): from 35 s (bands at 6 k-points) to 2.0 min (bands at 90 k-points) on 16 vCPUs, summing to 18 min.", "Gaussian-process model of a hybrid's correction to the bands, 4 runs: 2 s each on 4 vCPUs (AMD EPYC), summing to 8 s.", "HSE06+SOC single point with band energies, 4 runs (15 atoms, 15 k-points, light settings): from 82 s (bands at 9 k-points) to 2.1 min (bands at 12 k-points) on 32 vCPUs, summing to 6.8 min.", "r²SCAN+SOC single point with band energies, 20 runs (15 atoms, 120 k-points): from 75 s to 8.1 min (both of those: bands at 92 k-points) on 16 vCPUs (Intel Xeon), summing to 71 min.", "BoltzTraP2, band interpolation and Boltzmann transport, 4 runs (15 atoms, 13 bands): from 59 s to 2.1 min (both of those: 2,581 irreducible k-points) on 4 vCPUs (AMD EPYC), summing to 6.3 min.", "BoltzTraP2, band interpolation and search for valleys (15 atoms, 13 bands, 748 irreducible k-points): 18 s on 4 vCPUs (AMD EPYC).", "Together these used 28 vCPU-hours."]}}